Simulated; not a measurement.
{"formula": "Ca4Au3Ge", "space_group": "Pmm2", "property": "orbital make-up of the electronic states", "method": {"name": "r²SCAN, with Löwdin's projections of the states", "program": "our DFT code", "known_error": "In our tests on 61 crystals, our DFT code and VASP agreed within 0.05 eV on a centre and 1 point on a share nine times in ten, but another choice of orbitals often changes a share by 10 to 60% of itself, and typically moves a centre by 0.1 eV, or by 0.3 for an early metal's d and 0.7 for a metal's p."}, "notes": ["Our DFT code projects the states on free atoms' orbitals, made orthogonal by Löwdin's method, and our own script averages over energy, so counts and shares are approximate.", "A shell's centre is the mean energy of the middle 80% of its filled states, over all its element's atoms, and its marks are the means around their 10% and 90% points. Its count includes its share of the bonds, so a formally empty shell has one too.", "Energies are from the Fermi level, and states are counted down to −12 eV, or −17 for Ge 4s and Ge 4p. A shell may have gaps between its marks, so its centre is a mean and needn't be a level. Weight in a distant band can pull a mark far out, and the centre too.", "Densities of states are of both spins, and are converged to about 5%, except beside narrow peaks and in dips. Those at the Fermi level are averaged over about 0.1 eV, so beside a steep edge they take in its tail.", "The empty d shell of Ca is projected on for the shares, and not for the counts.", "The d shell of Ca is wide enough to take in part of the neighbours' states, so its weight at the Fermi level can be too high.", "These states are calculated without spin–orbit coupling, which would split Au 5d."], "caution": "Some of these results are doubtful; see the notes after them.", "values": {"filled_shells": {"Au 5d": {"electrons_per_atom": 9.8, "centre_eV": -4.73, "lower_mark_eV": -5.6, "upper_mark_eV": -3.9}, "Ge 4s": {"electrons_per_atom": 1.8, "centre_eV": -8.09, "lower_mark_eV": -9.0, "upper_mark_eV": -3.6}, "Ge 4p": {"electrons_per_atom": 3.9, "centre_eV": -1.73, "lower_mark_eV": -4.6, "upper_mark_eV": -0.4}}, "states_at_the_fermi_level_per_eV_per_atom": 0.48, "mean_states_per_eV_per_atom_in_ranges_from_the_fermi_level": {"−1.5 to 0 eV": 0.43, "−0.3 to 0 eV": 0.51, "0 to 0.3 eV": 0.51, "0 to 1.5 eV": 0.52}, "shares_at_the_fermi_level_percent": {"Ca 3d": 37, "Ge 4p": 19, "Au 5d": 3, "the rest": 41}, "states_at_the_fermi_level_per_eV_per_atom_of_its_element": {"Ca 3d": 0.36, "Au 5d": 0.034, "Ge 4s": 0.016, "Ge 4p": 0.73}}, "structure": {"cell": {"a": 3.957, "b": 4.562, "c": 11.105}, "sites": [["Ca", "1a", 0, 0, 0], ["Ca", "1b", 0, 0.5, 0.2764], ["Ca", "1c", 0.5, 0, 0.4923], ["Ca", "1d", 0.5, 0.5, 0.7804], ["Au", "1a", 0, 0, 0.7163], ["Au", "1b", 0, 0.5, 0.5591], ["Au", "1c", 0.5, 0, 0.2144], ["Ge", "1d", 0.5, 0.5, 0.0578]], "relaxed_in": "r²SCAN", "starting_structure": "a calculated one from the Alexandria database"}, "ground_state": {"method": "r²SCAN", "program": "our DFT code", "energy_above_hull_meV_per_atom": 41, "magnetic_order": "none"}, "notes_on_the_results": {"notes": ["Within 1.5 eV of the Fermi level the density of states, per eV and atom and averaged over about 0.1 eV, is highest (0.70) at +0.60 eV. Within 1.5 eV of the Fermi level it is lowest (0.25) at −1.05 eV.", "The rest of the states lies in shells that aren't named, such as most elements' outer s, or in no orbital, as between the atoms. At the Fermi level it is so large that the named shells are a poor description. Most metals' empty p shells aren't projected on, so their neighbours' counts and shares take in part of that weight."]}, "run_times": {"this_property": ["Our DFT code, r²SCAN single point with density of states, 2 runs (8 atoms, 288 k-points, 1,530-point k-mesh for the density of states): 69 to 70 s each on 16 vCPUs (Intel Xeon).", "Of these, the runs added for the analysis of the shells (methods run: r²SCAN) used 18 vCPU-minutes.", "Of these, the runs added for the analysis of the Fermi level (methods run: r²SCAN) used 19 vCPU-minutes.", "A calculation may also rest on runs that weren't added for it."]}}